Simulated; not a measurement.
{"material": "CoAs2", "space_group": "Pnnm (58)", "method": "Plane-wave PAW DFT in our DFT code, on a perfect, fully ordered crystal, which may really be disordered, or stable only at another pressure or temperature. The main method, r²SCAN, relaxed it at 0 K within its space group, and searched its primitive cell for a lower electronic or magnetic state. Its Fermi surface is in r²SCAN, PBEsol, LAK (the meta-GGA of Lebeda, Aschebrock and Kümmel), HSE06 and r²SCAN with spin–orbit coupling, all from that structure and any moments, with no further search. Spin–orbit coupling is left out unless it's named. The interpolated bands were cut into sheets at a row of energies, for a thermal mean at 295 K, and Chambers's formula was summed over the electrons' semiclassical orbits on them, without magnetic breakdown. Except in any section on phonons, the scattering isn't calculated. Every state is assumed to have either the same mean free path λ or the same relaxation time, whose size then cancels from the weak-field Hall coefficient.", "definitions": "The Hall tensor R is that of E = (R B) × J, and is negative for electrons. Its mean is a third of its trace. The Hall density is 1/|eR|, from that mean, and counts the carriers only for a single round pocket. ρλ is the resistivity times an equal path, and its mean is that of the mean conductivity. The Hall mobility is the size of the mean R over the mean resistivity, so in an anisotropic metal it mixes directions. It's left out where the anisotropy is extreme, or puts it above the mobility for every choice of axes. The ballistic conductance is per area of the named plane. x lies along a, y in the plane of a and b, and z at right angles to both.", "tests": "Our tests, as shares of a Hall tensor's largest component (or of 0.5e-10 m³/C, if that is more), for assumed scattering: in the main method, finer meshes and sheets moved about 4,000 metals' tensors at 0 K by a median 0.3%, about one in 100 by over 10%, and the worst by 56%. Our own sum over the triangles stands in for the orbits where the usual sheets failed, where ρλ differs over tenfold between directions, or where the tensors at 0 and 295 K lie very far apart. In PBEsol, VASP with BoltzTraP2 repeated 131 cells of up to 8 atoms within a median 2.5% for equal paths and 5% for equal times, though a tenth were over about 20% off, and the worst 73%. The finer settings moved the mean transverse magnetoresistance at 100 T nm by a median 0.3% of itself and up to 20%, where it's over 0.001%. HSE06's k-mesh is twice as coarse as the others', and neither it nor the phonons' meshes were tested.", "lab_check": "Our Hall coefficients missed their lab check, which was fixed beforehand for equal paths. In 15 nonmagnetic compounds at room temperature, two of them silicides and none an aluminide, the main method's differed from the measured ones by a median 59%, with one sign wrong, and 5 of 14 elements' signs were wrong too. For equal times the compounds' differed by 57%, with no sign wrong. With the phonons' own scattering they differed by 39%, with no sign wrong, in the 14 that gave a value. Most of the measurements are of films or were read off figures, and three doubtful ones were left out. Other studies of three of our worst misses, which we looked for only afterwards, differ from those used by up to tenfold and lie nearer to ours, so these figures may overstate our errors up to twofold.", "doubts": ["Some of these results are doubtful; see the notes after them."], "with_the_phonons'_scattering": "Its phonons weren't calculated, so its stability is unchecked too.", "Hall_coefficient_at_295_K_for_assumed_scattering_1e-10_m3_C": {"r²SCAN": {"equal_mean_free_paths": {"field along a": 0.274, "field along b": 0.03, "field along c": -1.56, "mean": -0.419}, "equal_relaxation_times": {"field along a": -1.95, "field along b": -1.92, "field along c": -4.07, "mean": -2.65}}, "PBEsol": {"equal_mean_free_paths": {"field along a": 0.279, "field along b": -0.086, "field along c": -0.419, "mean": -0.075}, "equal_relaxation_times": {"field along a": -2.14, "field along b": -2.09, "field along c": -2.98, "mean": -2.4}}, "LAK": {"equal_mean_free_paths": {"field along a": 0.29, "field along b": 0.113, "field along c": -2.74, "mean": -0.778}, "equal_relaxation_times": {"field along a": -1.74, "field along b": -1.76, "field along c": -5.18, "mean": -2.9}}, "HSE06": {"equal_mean_free_paths": {"field along a": 0.215, "field along b": 0.09, "field along c": -2.4, "mean": -0.697}, "equal_relaxation_times": {"field along a": -1.5, "field along b": -1.7, "field along c": -4.5, "mean": -2.57}}, "r²SCAN with spin–orbit coupling": {"equal_mean_free_paths": {"field along a": 0.252, "field along b": 0.034, "field along c": -1.5, "mean": -0.404}, "equal_relaxation_times": {"field along a": -1.92, "field along b": -1.93, "field along c": -4.3, "mean": -2.72}}}, "its_mean_for_equal_paths": {"sign": "All 5 methods with a value have it negative, though they share that assumption.", "range_across_methods_1e-10_m3_C": 0.703, "as_percent_of_their_mean_size": 150.0}, "from_that_mean": {"r²SCAN": {"sign": "as of electrons", "Hall_density_1e22_per_cm3": 14.9, "Hall_density_per_atom": 2.29, "Hall_mobility_for_each_nm_of_path_cm2_V_s": 0.181}, "PBEsol": {"sign": "as of electrons", "Hall_density_1e22_per_cm3": 82.8, "Hall_density_per_atom": 12.7, "Hall_mobility_for_each_nm_of_path_cm2_V_s": 0.0336}, "LAK": {"sign": "as of electrons", "Hall_density_1e22_per_cm3": 8.02, "Hall_density_per_atom": 1.23, "Hall_mobility_for_each_nm_of_path_cm2_V_s": 0.329}, "HSE06": {"sign": "as of electrons", "Hall_density_1e22_per_cm3": 8.95, "Hall_density_per_atom": 1.37, "Hall_mobility_for_each_nm_of_path_cm2_V_s": 0.287}, "r²SCAN with spin–orbit coupling": {"sign": "as of electrons", "Hall_density_1e22_per_cm3": 15.4, "Hall_density_per_atom": 2.37, "Hall_mobility_for_each_nm_of_path_cm2_V_s": 0.174}}, "by_band_in_r²SCAN_for_equal_paths": {"about": "The bands near the Fermi level, upwards in energy, but for those with next to no part. Two that a screw axis sticks together on a face of the zone count as one.", "bands": [{"percent_of_the_conductivity": 100.0, "part_of_the_mean_Hall_coefficient_1e-10_m3_C": -0.419}]}, "magnetoresistance": {"about": "The rise of the resistivity in a field, in % and to no finer than 0.001, for equal paths. It depends only on the field times the path. A mean is over fields and currents along x, y and z. These values have no lab check.", "transverse_mean": {"r²SCAN": {"100 T nm": 0.29, "1000 T nm": 14.0}, "PBEsol": {"100 T nm": 0.34, "1000 T nm": 15.0}, "LAK": {"100 T nm": 0.26, "1000 T nm": 14.0}, "HSE06": {"100 T nm": 0.3, "1000 T nm": 15.0}, "r²SCAN with spin–orbit coupling": {"100 T nm": 1.1, "1000 T nm": 31.0}}, "longitudinal_mean": {"r²SCAN": {"100 T nm": 0.19, "1000 T nm": 11.0}, "PBEsol": {"100 T nm": 0.22, "1000 T nm": 12.0}, "LAK": {"100 T nm": 0.18, "1000 T nm": 11.0}, "HSE06": {"100 T nm": 0.19, "1000 T nm": 11.0}, "r²SCAN with spin–orbit coupling": {"100 T nm": 0.18, "1000 T nm": 8.9}}, "in_r²SCAN_at_100_T_nm": {"field along x": {"current along x": 0.25, "current along y": 0.42, "current along z": 0.025}, "field along y": {"current along x": 0.92, "current along y": 0.31, "current along z": 0.061}, "field along z": {"current along x": 0.2, "current along y": 0.11, "current along z": 0.021}}}, "Fermi_surface": {"r²SCAN": {"rho_lambda_1e-16_ohm_m2": {"along a": 47.1, "along b": 47.6, "along c": 11.4, "mean": 23.1}, "mean_speed_1e5_m_s": 4.68, "ballistic_conductance_1e15_S_m2": {"(001)": 0.522, "(100)": 0.211, "(010)": 0.222, "(110)": 0.213, "(101)": 0.453, "(011)": 0.461, "(111)": 0.414}}, "PBEsol": {"rho_lambda_1e-16_ohm_m2": {"along a": 44.0, "along b": 40.4, "along c": 11.6, "mean": 22.5}, "mean_speed_1e5_m_s": 4.27, "ballistic_conductance_1e15_S_m2": {"(001)": 0.522, "(100)": 0.225, "(010)": 0.245, "(110)": 0.23, "(101)": 0.456, "(011)": 0.461, "(111)": 0.416}}, "LAK": {"rho_lambda_1e-16_ohm_m2": {"along a": 49.6, "along b": 55.8, "along c": 11.2, "mean": 23.6}, "mean_speed_1e5_m_s": 5.0, "ballistic_conductance_1e15_S_m2": {"(001)": 0.522, "(100)": 0.2, "(010)": 0.203, "(110)": 0.199, "(101)": 0.452, "(011)": 0.461, "(111)": 0.412}}, "HSE06": {"rho_lambda_1e-16_ohm_m2": {"along a": 53.3, "along b": 73.9, "along c": 11.0, "mean": 24.3}, "mean_speed_1e5_m_s": 7.54, "ballistic_conductance_1e15_S_m2": {"(001)": 0.522, "(100)": 0.192, "(010)": 0.172, "(110)": 0.179, "(101)": 0.449, "(011)": 0.461, "(111)": 0.409}}, "r²SCAN with spin–orbit coupling": {"rho_lambda_1e-16_ohm_m2": {"along a": 47.7, "along b": 48.8, "along c": 11.4, "mean": 23.2}, "mean_speed_1e5_m_s": 4.66, "ballistic_conductance_1e15_S_m2": {"(001)": 0.522, "(100)": 0.208, "(010)": 0.219, "(110)": 0.21, "(101)": 0.453, "(011)": 0.462, "(111)": 0.414}}}, "at_0_K": {"Hall_coefficient_1e-10_m3_C": {"r²SCAN": {"equal_mean_free_paths": {"field along a": 0.271, "field along b": 0.03, "field along c": -1.53, "mean": -0.411}, "equal_relaxation_times": {"field along a": -1.98, "field along b": -1.94, "field along c": -4.07, "mean": -2.66}}}, "largest_change_of_a_component_with_finer_meshes_and_sheets_in_r²SCAN": {"equal_mean_free_paths": {"1e-10_m3_C": 0.0, "percent_of_the_largest_component": 0.0}, "equal_relaxation_times": {"1e-10_m3_C": 0.01, "percent_of_the_largest_component": 0.2}}}, "copper_calculated_likewise": {"Hall_coefficient_at_295_K_1e-10_m3_C": {"with_the_phonons'_scattering": {"r²SCAN": -0.399, "PBEsol": -0.389, "RPBE": -0.477}, "equal_mean_free_paths": {"r²SCAN": -0.357, "PBEsol": -0.358, "LAK": -0.35, "HSE06": -0.375}, "equal_relaxation_times": {"r²SCAN": -0.452, "PBEsol": -0.453, "LAK": -0.444, "HSE06": -0.472}}, "transverse_magnetoresistance_at_100_T_nm_percent": {"r²SCAN": 0.027, "PBEsol": 0.027, "LAK": 0.027, "HSE06": 0.028}}, "structure_in_r²SCAN": {"conventional_cell": {"lengths_A": [5.0688, 5.8588, 3.1017], "angles_deg": [90.0, 90.0, 90.0]}, "primitive_vectors_A": [[5.0688, 0.0, 0.0], [0.0, 5.8588, 0.0], [0.0, 0.0, 3.1017]], "fractional_sites": [["Co", 0.0, 0.0, 0.0], ["Co", 0.5, 0.5, 0.5], ["As", 0.1874, 0.3655, 0.0], ["As", 0.8126, 0.6345, 0.0], ["As", 0.3126, 0.8655, 0.5], ["As", 0.6874, 0.1345, 0.5]]}, "notes_on_the_results": {"doubts": ["In HSE06 the program warned of a possible lower state, with a gap or unpaired spins, though true metals can get that warning too. None was searched for.", "For a field along at least one axis, the Hall coefficient's sign depends on the scattering.", "In r²SCAN its ρλ differs 4.2-fold between directions, so a polycrystal's Hall coefficient can lie far from this mean."]}, "run_times": ["r²SCAN relaxation of the crystal, with a search for lower electronic states, in our DFT code (6 atoms): 159 s on 32 vCPUs (Intel Xeon).", "r²SCAN Fermi sheets at 295 K, with their orbits in a magnetic field, in our DFT code (6 atoms): 40 s on 16 vCPUs (AMD EPYC).", "r²SCAN Fermi sheets at 0 K, with their orbits in a magnetic field, in our DFT code, 2 runs (6 atoms): 39 to 57 s each on 16 vCPUs (AMD EPYC, Intel Xeon).", "PBEsol Fermi sheets at 295 K, with their orbits in a magnetic field, in our DFT code (6 atoms): 62 s on 16 vCPUs (Intel Xeon).", "LAK Fermi sheets at 295 K, with their orbits in a magnetic field, in our DFT code (6 atoms): 36 s on 16 vCPUs (Intel Xeon).", "HSE06 Fermi sheets at 295 K, with their orbits in a magnetic field, in our DFT code (6 atoms): 101 s on 16 vCPUs (Intel Xeon).", "r²SCAN with spin–orbit coupling Fermi sheets at 295 K, with their orbits in a magnetic field, in our DFT code (6 atoms): 89 s on 16 vCPUs (AMD EPYC)."]}